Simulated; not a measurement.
{"formula": "Ca5SnTe6", "space_group": "C2/m", "property": "band gap", "method": {"name": "HSE06, without phonons or spin–orbit coupling, but for the values that name the coupling", "program": "dft", "known_error": "In our tests on 150 semiconductors to which it gave 1 to 4 eV, HSE06 missed the measured gap by 0.3 eV on average, and was up to about 1 eV too narrow in ionic ones."}, "notes": ["HSE06's band edges were sought on its k-mesh, at points where the ground state's bands lie at or near their edges, and where its own levels pointed to a narrower gap. So a place that symmetry doesn't fix is usually taken from those bands, and is only rough.", "The change that spin–orbit coupling makes to the gap is from HSE06 made self-consistent with it.", "Coordinates of k are in the reciprocal axes of the conventional cell."], "values": {"band_gap_eV": 2.27, "gap_type": "indirect", "valence_top_at": "near k = (0.22, 0, 0.24)", "conduction_bottom_at": "zone-boundary point k = (0, 1, 0)", "least_direct_gap_eV": 2.67, "least_direct_gap_at": "zone-boundary point k = (0, 1, 0)", "band_gap_with_spin_orbit_eV": 2.22, "least_direct_gap_with_spin_orbit_eV": 2.61}, "structure": {"cell": {"a": 7.788, "b": 13.488, "c": 7.787, "beta": 109.47}, "sites": [["Ca", "2a", 0, 0, 0], ["Ca", "4g", 0, 0.3348, 0], ["Ca", "4h", 0, 0.1671, 0.5], ["Sn", "2d", 0, 0.5, 0.5], ["Te", "4i", 0.2492, 0, 0.7496], ["Te", "8j", 0.2495, 0.1669, 0.2494]], "relaxed_in": "r²SCAN+rVV10", "starting_structure": "a calculated one from the Alexandria database"}, "ground_state": {"method": "r²SCAN+rVV10", "program": "dft", "energy_above_hull_meV_per_atom": 19, "band_gap_eV": 1.92, "band_gap_with_spin_orbit_eV": 1.88, "magnetic_order": "none"}, "run_times": {"this_property": ["HSE06 single point with band energies, 2 runs (12 atoms): 22 s (12 k-points, bands at 1 k-point) and 23 s (3×3×3 k-mesh, bands at 8 k-points) on 16 vCPUs (AMD EPYC).", "HSE06+SOC single point with band energies (12 atoms, 12 k-points, bands at 1 k-point): 72 s on 32 vCPUs (AMD EPYC).", "Together these used 50 vCPU-minutes."]}}